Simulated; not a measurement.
{"formula": "K2(N3)I", "space_group": "P4/mbm", "property": "orbital make-up of the electronic states", "method": {"name": "r²SCAN, with Löwdin's projections of the states", "program": "our DFT code", "known_error": "In our tests on 61 crystals, our DFT code and VASP agreed within 0.05 eV on a centre and 1 point on a share nine times in ten, but another choice of orbitals often changes a share by 10 to 60% of itself, and typically moves a centre by 0.1 eV, or by 0.3 for an early metal's d and 0.7 for a metal's p."}, "notes": ["Our DFT code projects the states on free atoms' orbitals, made orthogonal by Löwdin's method, and our own script averages over energy, so counts and shares are approximate.", "A shell's centre is the mean energy of the middle 80% of its filled states, over all its element's atoms, and its marks are the means around their 10% and 90% points. Its count includes its share of the bonds, so a formally empty shell has one too.", "What a shell has below the lowest energy that is counted, as in the 2s bands of N, O and F, is left out, so its count can be short.", "Energies are from the valence-band top, and states are counted down to −12 eV, or −17 for K 3p. A shell may have gaps between its marks, so its centre is a mean and needn't be a level. Weight in a distant band can pull a mark far out, and the centre too.", "The shares of the highest filled and the lowest empty state are means over any states that are degenerate with them. Those within 0.3 eV can differ, since a flatter band nearby can outweigh that state.", "These states are calculated without spin–orbit coupling, which would split I 5p.", "The remaining notes are on the crystal's structure and ground state.", "r²SCAN makes azides too stable beside N₂. So an azide can seem stable though the real one would release energy by giving off N₂.", "The gap in r²SCAN is typically 20 to 30% too narrow, by our tests.", "With spin–orbit coupling a gap in r²SCAN is usually too narrow, so it needn't be nearer the real one than the gap without."], "caution": "Some of these results are doubtful; see the notes after them.", "structure": {"cell": {"a": 6.077, "c": 7.712}, "sites": [["K", "4e", 0, 0, 0.2661], ["N", "2c", 0, 0.5, 0.5], ["N", "4h", 0.1368, 0.6368, 0.5], ["I", "2d", 0, 0.5, 0]], "relaxed_in": "r²SCAN", "starting_structure": "a calculated one, made by putting other elements into a structure from the Materials Project or the Crystallography Open Database and relaxing it with the learned potential PET-OMat"}, "values": {"filled_shells": {"K 3p": {"electrons_per_atom": 6.0, "centre_eV": -12.71, "lower_mark_eV": -12.8, "upper_mark_eV": -12.6}, "N 2p": {"electrons_per_atom": 3.3, "centre_eV": -4.13, "lower_mark_eV": -7.0, "upper_mark_eV": -0.5}, "I 5p": {"electrons_per_atom": 5.7, "centre_eV": -0.97, "lower_mark_eV": -1.6, "upper_mark_eV": -0.3}}, "shares_within_0.3_eV_of_the_valence_band_top_percent": {"I 5p": 68, "N 2p": 31, "the rest": 1}, "shares_within_0.3_eV_of_the_conduction_band_bottom_percent": {"N 2p": 36, "I 5p": 1, "the rest": 63}, "shares_of_the_highest_filled_state_percent": {"I 5p": 92, "N 2p": 7, "the rest": 1}, "shares_of_the_lowest_empty_state_percent": {"N 2p": 36, "the rest": 64}}, "ground_state": {"method": "r²SCAN", "program": "our DFT code", "energy_above_hull_meV_per_atom": 8, "magnetic_order": "none"}, "notes_on_the_results": {"notes": ["The highest energy at which K 3p holds most of the states is −12.53 eV, and the next band begins 1.35 eV above that.", "The rest of the states lies in shells that aren't named, such as most elements' outer s, or in no orbital, as between the atoms. At the conduction-band bottom it is so large that the named shells are a poor description. Most metals' empty p shells aren't projected on, so their neighbours' counts and shares take in part of that weight."]}, "run_times": {"this_property": ["Our DFT code, r²SCAN single point with density of states (12 atoms, 4×4×4 k-mesh, 648-point k-mesh for the density of states): 6 s on 16 vCPUs (AMD EPYC)."]}}